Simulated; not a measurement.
{"material": "amorphous Si₉₀P₁₀ oxide", "family": "silicate glasses and oxynitrides", "design": {"base": "Si", "second": "P", "second_percent": 10, "third": null, "third_percent": 0, "fourth": null, "fourth_percent": 0, "nitrogen": 0}, "nominal_atomic_percent": {"O": 67.21, "P": 3.28, "Si": 29.51}, "method": "One cell of this glass, which learned potentials quenched from the melt and DFT then relaxed. One cell's values scatter about the glass's. Springs kept the hot anions from pairing. So fast a quench leaves more disorder than a real glass has, and the composition may really crystallise or unmix. VASP then calculated the cells in r²SCAN+rVV10 at one k-point, without spin. A cell counts as relaxed if no force is over 0.15 eV/Å. A learned potential proposes how the ions follow a strain or a field, and directions in which it slides are pinned. That can leave one cell's modulus a fifth too high. The moduli are Voigt's averages, an upper bound. Neighbours are counted within 1.32 times the cation's usual distance to its three nearest anions, and their means are over the cations. The mean bond length averages each kind of bond's median. The formation energy is from the elements' crystals and molecules, whose runs had their own cutoff and k-meshes, with no correction. The electrons' responses are plain r²SCAN's. The spectrum is of independent electrons on a finer mesh, with the empty bands raised by HSE06's shift. Tauc's line is fitted where α is 30,000 to 200,000 per cm, and no gap is given where it ends well below the cells' lowest transitions. The index is at 633 nm, from ε∞ in a finite field, with that spectrum's dispersion.", "check_against_measurements": {"summary": "Against measurements on dense films and bulk glasses of oxides and oxynitrides, this method's mean error, and its root-mean-square error in a change, were: density 1% low and 5% (45 cases); Young's modulus 18% low and 21% (29 cases); index 1% high and 3% (34 cases); dielectric constant κ 3% low and 37% (76 cases); Tauc gap 13% low and 23% (31 cases, and 1 with no value). Over amorphous materials of all sorts, they were 1% high and 2% for 50 bond lengths, and 1% high and 13% for 53 coordination numbers. No formation energy or thermal conductivity was compared.", "properties": {"density": {"bar": "met", "least_change_taken_as_resolved": "12%"}, "Young's modulus": {"bar": "missed, with an error in a change of 21% (23% among films), against a bar of 11% and 64% for predicting no change", "least_change_taken_as_resolved": "26%"}, "refractive index": {"bar": "missed, with an error in a change of 4.1% among films, against a bar of 3.5% and 19% for predicting no change", "least_change_taken_as_resolved": "7%"}, "dielectric constant κ": {"bar": "missed, with an error in a change of 37% (45% among films), against a bar of 15% and 90% for predicting no change", "least_change_taken_as_resolved": "57%"}, "Tauc gap": {"bar": "missed, with an error in a change of 23%, against a bar of 9% and 39% for predicting no change", "least_change_taken_as_resolved": "26%"}, "mean bond length": {"bar": "missed, with an error in a change of 2.7% among films, against a bar of 2% and 22% for predicting no change", "least_change_taken_as_resolved": "4%"}, "mean coordination number": {"bar": "missed, with an error in a change of 13% (15% among films), against a bar of 10% and 69% for predicting no change", "least_change_taken_as_resolved": "17%"}}}, "atoms_in_the_cell": {"O": 68, "P": 4, "Si": 29}, "density_g_per_cm3": 2.392, "youngs_modulus_gpa": 73.471, "mean_coordination": 4.0, "mean_bond_length_angstrom": 1.611, "formation_energy_ev_per_atom": -2.891, "static_dielectric_constant": 4.122, "refractive_index": 1.497, "tauc_gap_ev": 8.045, "bulk_modulus_gpa": 41.95, "shear_modulus_gpa": 30.408, "electronic_dielectric_constant": 2.217, "hse06_gap_between_levels_at_gamma_ev": 6.815, "failures": [], "structure_from_the_learned_potential": {"cubic_cell_side_angstrom": 11.217, "positions_angstrom": {"O": [[0.712, 7.76, 11.025], [9.311, 4.717, 6.07], [8.069, 5.656, 10.901], [6.522, 9.778, 5.497], [8.289, 10.052, 1.405], [1.912, 0.141, 8.312], [7.368, 7.469, 1.509], [0.588, 4.103, 5.697], [5.592, 2.778, 3.2], [9.936, 8.039, 1.69], [5.253, 4.72, 8.064], [2.648, 9.541, 10.696], [11.174, 1.725, 9.593], [10.764, 1.976, 4.587], [1.202, 7.463, 2.304], [3.938, 2.66, 8.345], [2.37, 10.724, 5.846], [9.238, 3.335, 10.746], [8.839, 4.471, 1.919], [5.615, 6.401, 10.96], [2.956, 9.317, 2.817], [6.8, 3.595, 0.788], [3.844, 4.528, 0.654], [3.154, 6.964, 3.977], [4.018, 0.383, 9.99], [11.024, 3.143, 2.223], [6.16, 1.508, 8.875], [7.031, 6.916, 8.436], [3.68, 0.584, 3.252], [0.255, 8.896, 7.021], [4.715, 2.197, 0.863], [6.837, 5.665, 6.312], [7.64, 8.248, 10.405], [3.175, 7.081, 0.458], [9.33, 8.454, 8.465], [4.951, 6.309, 2.2], [7.39, 0.709, 6.738], [7.971, 8.743, 3.583], [2.226, 7.255, 6.602], [1.092, 0.974, 2.725], [9.592, 0.857, 2.562], [5.54, 9.869, 3.114], [3.011, 4.497, 6.873], [7.245, 3.677, 4.8], [1.122, 8.516, 4.596], [9.235, 0.787, 0.012], [10.554, 10.894, 8.238], [5.007, 3.089, 6.055], [5.117, 9.299, 10.22], [4.262, 10.66, 0.991], [2.161, 2.213, 4.788], [8.742, 1.602, 8.826], [4.877, 5.024, 4.415], [4.698, 7.166, 7.35], [7.538, 3.309, 7.38], [0.517, 1.828, 6.993], [5.704, 7.554, 4.368], [10.505, 5.285, 3.738], [2.418, 2.585, 11.075], [9.044, 9.91, 6.339], [2.647, 7.311, 9.182], [7.064, 9.597, 8.047], [4.225, 0.311, 7.394], [11.026, 5.64, 1.172], [2.879, 2.946, 2.358], [10.999, 6.625, 5.893], [3.292, 9.351, 7.798], [7.105, 1.164, 1.666]], "P": [[4.214, 3.793, 7.282], [2.875, 10.73, 7.212], [3.373, 3.038, 0.854], [4.092, 10.205, 10.73]], "Si": [[3.235, 7.719, 7.738], [4.112, 10.394, 2.593], [0.847, 7.812, 6.008], [10.399, 4.631, 2.278], [7.776, 4.348, 6.168], [7.129, 6.944, 11.213], [4.669, 6.475, 3.766], [8.439, 8.572, 2.029], [0.748, 2.511, 5.558], [2.129, 8.087, 3.429], [4.385, 6.064, 0.731], [2.282, 7.921, 10.628], [7.45, 1.801, 7.928], [10.668, 5.168, 5.339], [5.927, 6.151, 7.556], [6.111, 2.436, 1.688], [7.498, 10.316, 6.643], [8.538, 0.414, 1.412], [2.464, 1.64, 3.3], [10.879, 1.714, 2.991], [4.6, 1.206, 8.708], [7.744, 8.332, 8.809], [9.638, 1.887, 10.124], [0.058, 7.246, 1.221], [0.424, 0.871, 8.283], [8.245, 4.245, 0.437], [10.098, 9.529, 7.517], [5.642, 3.626, 4.583], [6.448, 8.964, 4.115]]}}, "structure_relaxed_by_dft": {"cubic_cell_side_angstrom": 11.205, "positions_angstrom": {"O": [[0.705, 7.762, 11.01], [9.307, 4.715, 6.046], [8.055, 5.657, 10.888], [6.517, 9.759, 5.499], [8.276, 10.032, 1.412], [1.924, 0.143, 8.311], [7.33, 7.459, 1.513], [0.598, 4.107, 5.695], [5.576, 2.768, 3.198], [9.905, 7.999, 1.676], [5.249, 4.717, 8.057], [2.646, 9.543, 10.694], [11.174, 1.731, 9.597], [10.761, 1.971, 4.59], [1.182, 7.462, 2.306], [3.928, 2.667, 8.34], [2.358, 10.752, 5.837], [9.22, 3.328, 10.743], [8.829, 4.473, 1.919], [5.592, 6.389, 10.936], [2.97, 9.294, 2.801], [6.78, 3.602, 0.793], [3.817, 4.512, 0.642], [3.139, 6.939, 3.96], [4.02, 0.378, 9.981], [11.009, 3.126, 2.218], [6.154, 1.518, 8.866], [7.026, 6.92, 8.428], [3.689, 0.578, 3.243], [0.257, 8.894, 7.015], [4.707, 2.193, 0.854], [6.833, 5.664, 6.303], [7.619, 8.249, 10.404], [3.162, 7.073, 0.464], [9.322, 8.456, 8.468], [4.943, 6.271, 2.196], [7.375, 0.723, 6.724], [7.968, 8.713, 3.591], [2.223, 7.25, 6.59], [1.095, 0.957, 2.72], [9.577, 0.848, 2.568], [5.552, 9.853, 3.103], [3.011, 4.502, 6.864], [7.233, 3.663, 4.799], [1.135, 8.532, 4.593], [9.231, 0.777, 0.013], [10.554, 10.888, 8.243], [5.001, 3.076, 6.065], [5.102, 9.278, 10.198], [4.279, 10.643, 0.983], [2.169, 2.216, 4.778], [8.738, 1.596, 8.819], [4.87, 5.01, 4.429], [4.696, 7.165, 7.339], [7.536, 3.319, 7.379], [0.536, 1.832, 6.996], [5.687, 7.539, 4.365], [10.513, 5.277, 3.725], [2.412, 2.556, 11.062], [9.037, 9.912, 6.338], [2.649, 7.321, 9.171], [7.058, 9.609, 8.05], [4.226, 0.321, 7.383], [11.03, 5.619, 1.158], [2.877, 2.934, 2.348], [10.986, 6.633, 5.869], [3.286, 9.354, 7.762], [7.096, 1.161, 1.659]], "P": [[4.207, 3.795, 7.279], [2.875, 10.736, 7.197], [3.364, 3.023, 0.846], [4.092, 10.194, 10.718]], "Si": [[3.233, 7.721, 7.722], [4.123, 10.376, 2.584], [0.848, 7.814, 5.997], [10.394, 4.619, 2.268], [7.775, 4.346, 6.158], [7.103, 6.939, 11.202], [4.659, 6.452, 3.762], [8.419, 8.549, 2.03], [0.759, 2.514, 5.557], [2.126, 8.077, 3.42], [4.368, 6.045, 0.727], [2.277, 7.92, 10.619], [7.448, 1.808, 7.921], [10.668, 5.169, 5.326], [5.924, 6.149, 7.548], [6.099, 2.433, 1.686], [7.489, 10.316, 6.639], [8.527, 0.405, 1.413], [2.467, 1.629, 3.295], [10.87, 1.699, 2.994], [4.592, 1.214, 8.702], [7.734, 8.338, 8.81], [9.634, 1.884, 10.12], [0.053, 7.229, 1.211], [0.437, 0.877, 8.287], [8.229, 4.246, 0.438], [10.092, 9.528, 7.518], [5.629, 3.607, 4.587], [6.443, 8.945, 4.118]]}}, "run_times": ["melt and quench on the learned potential PET-MAD-S 1.6 (with VASP's single points, to correct its pressure), 6 runs (97 to 101 atoms): 4,545 to 7,631 s each on 4 vCPUs (AMD EPYC).", "r²SCAN+rVV10 relaxation in VASP, 6 runs (97 to 101 atoms): 216 to 475 s each on 16 vCPUs (AMD EPYC, Intel Xeon).", "r²SCAN response to a field in VASP, 4 runs (97 to 101 atoms): 629 to 1,454 s each on 16 vCPUs (AMD EPYC, Intel Xeon).", "r²SCAN response to a field in VASP (again, by damped steps, as the Born charges had missed their sum rule), 2 runs (97 to 101 atoms): 1,678 to 1,709 s each on 16 vCPUs (AMD EPYC).", "r²SCAN+rVV10 force constants in VASP, 4 runs (97 to 101 atoms): 561 to 682 s each on 16 vCPUs (AMD EPYC).", "r²SCAN+rVV10 elastic constants in VASP, 6 runs (97 to 101 atoms): 649 to 1,485 s each on 16 vCPUs (AMD EPYC, Intel Xeon).", "HSE06 levels in VASP, 4 runs (97 to 101 atoms): 145 to 204 s each on 16 vCPUs (AMD EPYC).", "r²SCAN optical spectrum in VASP, 4 runs (97 to 101 atoms): 343 to 603 s each on 16 vCPUs (AMD EPYC, Intel Xeon)."]}